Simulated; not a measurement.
{"material": "amorphous La₅₃Si₄₇ oxynitride with 18% N", "family": "amorphous high-κ oxides", "design": {"base": "La", "second": "Si", "second_percent": 47, "third": null, "third_percent": 0, "fourth": null, "fourth_percent": 0, "nitrogen": 18}, "nominal_atomic_percent": {"La": 20.45, "N": 11.05, "O": 50.36, "Si": 18.13}, "method": "One cell of this glass, which learned potentials quenched from the melt and DFT then relaxed. One cell's values scatter about the glass's. Springs kept the hot anions from pairing. So fast a quench leaves more disorder than a real glass has, and the composition may really crystallise or unmix. VASP then calculated the cells in r²SCAN+rVV10 at one k-point, without spin. A cell counts as relaxed if no force is over 0.15 eV/Å. A learned potential proposes how the ions follow a strain or a field, and directions in which it slides are pinned. That can leave one cell's modulus a fifth too high. The moduli are Voigt's averages, an upper bound. Neighbours are counted within 1.32 times the cation's usual distance to its three nearest anions, and their means are over the cations. The mean bond length averages each kind of bond's median. The formation energy is from the elements' crystals and molecules, whose runs had their own cutoff and k-meshes, with no correction. The electrons' responses are plain r²SCAN's. The spectrum is of independent electrons on a finer mesh, with the empty bands raised by HSE06's shift. Tauc's line is fitted where α is 30,000 to 200,000 per cm, and no gap is given where it ends well below the cells' lowest transitions. The index is at 633 nm, from ε∞ in a finite field, with that spectrum's dispersion.", "check_against_measurements": {"summary": "Against measurements on dense films and bulk glasses of oxides and oxynitrides, this method's mean error, and its root-mean-square error in a change, were: density 1% low and 5% (45 cases); Young's modulus 18% low and 21% (29 cases); index 1% high and 3% (34 cases); dielectric constant κ 3% low and 37% (76 cases); Tauc gap 13% low and 23% (31 cases, and 1 with no value). Over amorphous materials of all sorts, they were 1% high and 2% for 50 bond lengths, and 1% high and 13% for 53 coordination numbers. No formation energy or thermal conductivity was compared.", "properties": {"density": {"bar": "met", "least_change_taken_as_resolved": "12%"}, "Young's modulus": {"bar": "missed, with an error in a change of 21% (23% among films), against a bar of 11% and 64% for predicting no change", "least_change_taken_as_resolved": "26%"}, "refractive index": {"bar": "missed, with an error in a change of 4.1% among films, against a bar of 3.5% and 19% for predicting no change", "least_change_taken_as_resolved": "7%"}, "dielectric constant κ": {"bar": "missed, with an error in a change of 37% (45% among films), against a bar of 15% and 90% for predicting no change", "least_change_taken_as_resolved": "57%"}, "Tauc gap": {"bar": "missed, with an error in a change of 23%, against a bar of 9% and 39% for predicting no change", "least_change_taken_as_resolved": "26%"}, "mean bond length": {"bar": "missed, with an error in a change of 2.7% among films, against a bar of 2% and 22% for predicting no change", "least_change_taken_as_resolved": "4%"}, "mean coordination number": {"bar": "missed, with an error in a change of 13% (15% among films), against a bar of 10% and 69% for predicting no change", "least_change_taken_as_resolved": "17%"}}}, "atoms_in_the_cell": {"La": 19, "N": 11, "O": 48, "Si": 18}, "density_g_per_cm3": 4.897, "youngs_modulus_gpa": 86.266, "mean_coordination": 5.649, "mean_bond_length_angstrom": 2.233, "formation_energy_ev_per_atom": -3.032, "static_dielectric_constant": 15.764, "refractive_index": 1.941, "tauc_gap_ev": 4.177, "bulk_modulus_gpa": 85.388, "shear_modulus_gpa": 32.391, "electronic_dielectric_constant": 3.661, "hse06_gap_between_levels_at_gamma_ev": 4.264, "failures": [], "structure_from_the_learned_potential": {"cubic_cell_side_angstrom": 11.176, "positions_angstrom": {"La": [[0.454, 5.493, 9.56], [8.251, 3.272, 9.755], [3.764, 4.113, 0.01], [1.796, 6.838, 4.554], [8.872, 5.444, 5.753], [11.077, 4.365, 2.124], [5.739, 8.996, 9.657], [1.408, 10.601, 3.115], [9.087, 0.645, 1.369], [6.563, 1.85, 6.206], [4.78, 0.793, 2.235], [3.77, 7.738, 1.338], [10.916, 8.485, 7.01], [5.361, 5.367, 4.421], [7.459, 6.408, 0.668], [1.879, 10.735, 10.549], [7.334, 8.73, 5.87], [10.858, 1.014, 7.67], [3.015, 9.785, 7.048]], "N": [[4.371, 7.681, 8.118], [8.448, 8.493, 1.834], [3.089, 1.098, 6.822], [6.31, 8.843, 3.586], [1.179, 3.742, 0.035], [2.22, 3.824, 7.421], [9.166, 7.149, 7.603], [6.708, 6.762, 9.086], [6.38, 6.551, 6.212], [8.557, 1.307, 4.651], [4.456, 3.31, 5.819]], "O": [[4.017, 7.406, 3.846], [4.803, 5.016, 7.942], [4.197, 11.022, 9.357], [1.587, 8.958, 5.342], [6.266, 1.437, 8.849], [8.485, 1.357, 7.838], [1.468, 8.982, 1.193], [2.649, 0.339, 1.384], [9.526, 10.24, 5.897], [6.013, 8.592, 0.818], [9.406, 6.078, 2.238], [3.964, 2.564, 8.998], [3.292, 8.589, 10.257], [0.71, 10.234, 8.188], [0.004, 0.946, 11.069], [4.92, 1.024, 4.694], [8.991, 5.635, 10.032], [1.599, 1.547, 9.016], [4.825, 5.895, 0.87], [4.941, 1.7, 11.173], [10.084, 10.696, 3.198], [2.405, 1.704, 4.341], [7.244, 3.614, 4.952], [0.058, 6.897, 0.176], [3.286, 5.704, 5.873], [10.56, 2.981, 9.285], [0.163, 2.815, 6.063], [9.566, 3.872, 3.966], [7.104, 10.228, 8.083], [8.214, 0.369, 10.276], [6.813, 3.946, 0.315], [6.869, 5.128, 2.636], [3.753, 9.843, 3.188], [11.002, 7.991, 2.82], [0.159, 0.696, 5.068], [0.248, 2.16, 2.994], [0.278, 5.593, 6.366], [9.792, 2.94, 0.557], [9.066, 7.528, 4.513], [1.389, 4.042, 4.529], [2.808, 5.993, 9.984], [5.013, 3.263, 2.243], [8.105, 4.654, 7.867], [1.741, 6.489, 2.139], [6.923, 10.855, 1.79], [7.605, 2.599, 2.487], [4.804, 9.317, 5.68], [1.631, 7.578, 8.319]], "Si": [[9.376, 7.577, 2.893], [5.593, 6.498, 7.751], [3.733, 4.473, 6.833], [0.684, 7.582, 1.456], [6.521, 3.736, 1.892], [0.009, 2.581, 10.793], [3.681, 1.828, 5.404], [4.819, 1.306, 9.646], [3.031, 7.372, 9.138], [4.721, 8.907, 4.119], [7.611, 0.392, 8.805], [6.965, 9.236, 2.079], [8.35, 2.835, 3.979], [0.807, 2.253, 4.5], [1.056, 4.201, 6.166], [2.664, 2.205, 8.023], [8.257, 6.174, 8.627], [9.774, 0.128, 4.68]]}}, "structure_relaxed_by_dft": {"cubic_cell_side_angstrom": 11.13, "positions_angstrom": {"La": [[0.468, 5.466, 9.481], [8.225, 3.312, 9.676], [3.711, 4.084, 0.1], [1.764, 6.795, 4.496], [8.799, 5.465, 5.666], [10.999, 4.302, 2.071], [5.76, 9.003, 9.602], [1.36, 10.507, 3.106], [8.968, 0.494, 1.273], [6.547, 1.866, 6.261], [4.673, 0.826, 2.305], [3.749, 7.698, 1.275], [10.91, 8.441, 6.963], [5.315, 5.338, 4.319], [7.447, 6.396, 0.684], [1.874, 10.696, 10.491], [7.283, 8.728, 5.831], [10.859, 1.004, 7.624], [3.056, 9.778, 7.023]], "N": [[4.36, 7.668, 8.05], [8.44, 8.545, 1.81], [3.021, 1.128, 6.831], [6.27, 8.663, 3.548], [1.167, 3.688, 0.03], [2.212, 3.857, 7.425], [9.124, 7.173, 7.541], [6.693, 6.785, 9.023], [6.364, 6.519, 6.141], [8.523, 1.323, 4.785], [4.436, 3.304, 5.804]], "O": [[3.936, 7.335, 3.779], [4.811, 5.011, 7.913], [4.202, 11.031, 9.347], [1.609, 8.93, 5.279], [6.293, 1.512, 8.941], [8.541, 1.296, 8.037], [1.484, 8.927, 1.119], [2.575, 0.347, 1.401], [9.515, 10.203, 5.917], [6.003, 8.543, 0.781], [9.416, 6.116, 2.268], [3.965, 2.607, 8.993], [3.313, 8.607, 10.169], [0.795, 10.192, 8.147], [11.011, 0.876, 10.871], [4.933, 0.976, 4.781], [8.953, 5.642, 9.978], [1.592, 1.59, 9.047], [4.831, 5.83, 1.015], [4.862, 1.743, 0.08], [9.963, 10.693, 3.185], [2.441, 1.672, 4.303], [7.209, 3.6, 4.929], [0.007, 6.874, 0.128], [3.264, 5.693, 5.834], [10.54, 3.036, 9.181], [0.205, 2.801, 6.028], [9.561, 3.841, 3.978], [6.852, 10.341, 7.795], [7.878, 10.923, 10.241], [6.805, 3.895, 0.322], [6.955, 5.086, 2.642], [3.752, 9.772, 3.11], [11.0, 8.047, 2.783], [0.178, 0.684, 5.035], [0.272, 2.133, 2.956], [0.269, 5.587, 6.304], [9.718, 2.873, 0.484], [9.079, 7.587, 4.501], [1.42, 4.025, 4.488], [2.862, 6.002, 10.015], [5.055, 3.264, 2.347], [8.092, 4.666, 7.795], [1.696, 6.415, 2.086], [6.799, 10.819, 1.881], [7.647, 2.535, 2.489], [4.764, 9.245, 5.614], [1.619, 7.485, 8.311]], "Si": [[9.37, 7.634, 2.88], [5.585, 6.492, 7.687], [3.731, 4.48, 6.809], [0.673, 7.54, 1.403], [6.563, 3.689, 1.912], [11.126, 2.537, 10.679], [3.673, 1.817, 5.422], [4.81, 1.359, 9.673], [3.05, 7.349, 9.095], [4.68, 8.81, 4.061], [7.507, 0.311, 8.786], [6.907, 9.184, 2.08], [8.339, 2.801, 4.006], [0.838, 2.246, 4.462], [1.075, 4.2, 6.132], [2.647, 2.245, 8.035], [8.232, 6.193, 8.567], [9.728, 0.146, 4.694]]}}, "run_times": ["melt and quench on the learned potential PET-MAD-S 1.6 (with VASP's single points, to correct its pressure), 6 runs (96 to 101 atoms): 4,103 to 12,357 s each on 4 vCPUs (AMD EPYC, Intel Xeon).", "r²SCAN+rVV10 relaxation in VASP, 6 runs (96 to 101 atoms): 315 to 2,184 s each on 16 vCPUs (AMD EPYC, Intel Xeon).", "r²SCAN response to a field in VASP, 4 runs (96 to 101 atoms): 2,223 to 3,760 s each on 16 vCPUs (AMD EPYC).", "r²SCAN+rVV10 force constants in VASP, 4 runs (96 to 101 atoms): 506 to 1,362 s each on 16 vCPUs (AMD EPYC, Intel Xeon).", "r²SCAN+rVV10 elastic constants in VASP, 6 runs (96 to 101 atoms): 911 to 1,665 s each on 16 vCPUs (AMD EPYC, Intel Xeon).", "HSE06 levels in VASP, 4 runs (96 to 101 atoms): 302 to 423 s each on 16 vCPUs (AMD EPYC, Intel Xeon).", "r²SCAN optical spectrum in VASP, 4 runs (96 to 101 atoms): 586 to 985 s each on 16 vCPUs (AMD EPYC, Intel Xeon)."]}